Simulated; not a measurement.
{"formula": "ScRh3Si2", "space_group": "Imma", "property": "optical response and colour of a metal", "method": {"name": "r²SCAN", "program": "dft", "known_error": "In our tests on 21 metals, its reflectance near 633 nm missed the measured one by 4 percentage points in the median, but by 19 to 28 in copper, TiN and AuAl₂, and in an earlier test by 38 in VN."}, "notes": ["The spectrum is that of independent particles, without local fields or spin–orbit coupling. The free electrons' damping isn't calculated, but taken as 0.1 eV. The transitions between bands are smeared by 0.1 eV, and their lifetimes, which would smooth peaks and dips, are left out.", "A reflectance is a flat surface's at normal incidence, and the colour is that of its mirror reflection in daylight. They and ε are means over polarisations. The film is free-standing and has that mean ε, and the sunlight is AM1.5G. The sphere is far smaller than the wavelength, and a value for a range is a mean over photon energy.", "The lowest plasmon is taken as the first energy at which ε₁ rises through zero with an ε₂ under 2, or under 5 if that zero is sharp. The strongest peak of energy loss can lie far higher. Over 8 eV ε₁ often grazes zero, so the plasmon can be many eV wide, and another zero could have counted. Its energy hasn't been tested against measurement."], "structure": {"cell": {"a": 7.087, "b": 9.39, "c": 5.476}, "sites": [["Sc", "4e", 0, 0.25, 0.6789], ["Rh", "4c", 0.25, 0.25, 0.25], ["Rh", "8f", 0.2895, 0, 0], ["Si", "8h", 0, 0.078, 0.188]], "relaxed_in": "r²SCAN", "starting_structure": "a calculated one, made by putting other elements into a structure from the Materials Project or the Crystallography Open Database and relaxing it with the learned potential PET-OMat"}, "values": {"unscreened_plasma_energy_of_free_electrons_eV": 2.67, "least_unscreened_plasma_energy_over_polarisations_eV": 1.77, "polarisation_of_plasmon_and_onset": "along a", "lowest_plasmon_eV": 19.82, "interband_onset_eV": null, "reflectance_percent": {"450 nm": 45, "550 nm": 50, "633 nm": 55, "650 nm": 54}, "permittivity_at_633_nm": {"ε1": 2.2, "ε2": 24}, "interband_ε2": {"0.5 eV": 44, "0.75 eV": 48, "1 eV": 32, "1.25 eV": 27, "1.5 eV": 25, "2 eV": 23, "3 eV": 14, "5 eV": 7.8}, "colour_CIELAB": {"L*": 77, "a*": 2, "b*": 6, "C*": 7}, "sunlight_absorbed_by_an_opaque_piece_percent": 46, "daylight_through_a_10_nm_film_percent": 25, "width_of_hyperbolic_range_eV": 0.0, "absorption_of_a_small_sphere_in_water_um2_per_um3": {"400 to 700 nm": 15, "700 to 1350 nm": 5.0}, "mean_interband_ε2_from_800_to_2500_nm": 35}, "ground_state": {"method": "r²SCAN", "program": "dft", "energy_above_hull_meV_per_atom": 35, "magnetic_order": "none"}, "notes_on_the_results": {"notes": ["The free electrons' plasma energy is 2.67 eV (3.9 along a, 1.8 along b and 1.8 along c). The plasmon is given for light polarised along a, where the crystal conducts best. That polarisation's ε₁ first rises through zero at 1.22 eV, but with an ε₂ of 23 that is too damped to count as a plasmon. The lowest zero that is sharp, or has little loss, is the plasmon at 19.82 eV.", "For light polarised along a, the ε₂ of the transitions between bands is already over 1 at 0.3 eV, the lowest energy that is looked at, so no onset is given. A clear window, in which it stays under 1 just above the plasmon, is looked for only where the plasmon lies under 5 eV.", "At 633 nm, by axis, ε is −0.61 + 30i along a, −0.36 + 18i along b and 7.4 + 23i along c. Depending on the polarisation, it reflects 61% along a, 52% along b and 52% along c, a contrast of 9 points.", "The absorption of a small sphere of it in water has no strong, clear peak between 0.5 and 5 eV, but rises to 54 μm² per μm³ by 5 eV. The sphere's plasmon needs ε₁ near −3.5 and a small ε₂.", "From 3.62 eV to 7.52 eV, ε₁ is negative for one polarisation and positive for another, and that is the widest of several such stretches. But to count as hyperbolic it has to be larger in size than ε₂ in both, and no such range is 0.05 eV wide. Within that stretch it comes nearest at 4.72 eV, where ε is −4.3 + 8.9i along a, 2.1 + 7.7i along b and 3.1 + 8.1i along c."]}, "run_times": {"this_property": ["r²SCAN single point with independent-particle optics (12 atoms, 360 k-points, 167 bands, k·p interpolation between the k-points): 3.9 min on 4 vCPUs (AMD EPYC)."]}}